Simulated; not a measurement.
{"formula": "Cd4Te3S", "space_group": "Pmm2", "property": "point defect", "of": {"defect": "Te on Cd's site", "site": ["Cd", "1a", 0, 0, 0]}, "method": {"name": "r²SCAN+rVV10 supercell at one k-point, searched from several starting structures in PBEsol, corrected for its size, and set against HSE06's band edges", "program": "VASP 6.6.1, with our DFT code for the band edges and the permittivity, and pydefect 0.10.1 for the correction", "known_error": "This sort of defect wasn't checked systematically, but donors' levels deeper than 0.1 eV were 0.4 eV from measured ones on average, and anion vacancies' 0.6 eV; formation energies were 0.5 eV off for Schottky and Frenkel pairs, nearly all in halides, and a like calculation of neutral oxygen vacancies was 0.8 eV off."}, "notes": ["Charges from +4 to −2 were calculated, in a supercell of 48 atoms whose images lie 11.0 Å apart. There, at one mean-value k-point, away from Γ, VASP relaxed 31 defect structures with PBEsol, and then, with r²SCAN+rVV10, the best at each charge that the defect held. A relaxation stops, often at its first step in the second functional, once it is predicted to gain under 4 meV more in the first or 8 meV in the second, and that gain is counted. One that runs out of steps may have up to 50 meV left. The size correction (after Kumagai and Oba) uses a static permittivity of 10.3 to 10.6 by axis. Of three sites it is on the one that is lowest at a charge of +4, by 0.12 and 0.19 eV in PBEsol. Its other charges were started only there, and on another site its levels may differ.", "The remaining notes are on the crystal's structure and ground state.", "Without spin–orbit coupling, a narrow gap in r²SCAN+rVV10 of a compound of Sb, Te, Hg or Tl can be too wide as well as too narrow.", "With spin–orbit coupling a gap in r²SCAN+rVV10 is usually too narrow, so it needn't be nearer the real one than the gap without."], "caution": "Some of these results are doubtful; see the notes after them.", "structure": {"cell": {"a": 4.493, "b": 9.017, "c": 6.305}, "sites": [["Cd", "1a", 0, 0, 0], ["Cd", "1b", 0, 0.5, 0.0561], ["Cd", "2h", 0.5, 0.2697, 0.4989], ["Te", "1c", 0.5, 0, 0.2673], ["Te", "2g", 0, 0.2628, 0.7653], ["S", "1d", 0.5, 0.5, 0.2623]], "relaxed_in": "r²SCAN+rVV10", "starting_structure": "a calculated one, made by putting other elements into a structure from the Materials Project or the Crystallography Open Database and relaxing it with the learned potential PET-OMat"}, "values": {"host_band_gap_eV": 1.35, "stable_charges": [2, 1, 0, -1], "transition_levels": [{"charges": "+2/+1", "above_valence_band_eV": 0.21, "below_conduction_band_eV": 1.14}, {"charges": "+1/0", "above_valence_band_eV": 0.56, "below_conduction_band_eV": 0.79}, {"charges": "0/-1", "above_valence_band_eV": 1.25, "below_conduction_band_eV": 0.1}], "formation_energy_with_fermi_level_at_valence_band_top_eV": {"+3": 1.48, "+2": 0.86, "+1": 1.07, "0": 1.63, "-1": 2.89, "-2": 4.26}, "formation_energy_with_fermi_level_in_mid_gap_eV": 1.63, "growth_for_these_energies": {"favours_the_defect": "most", "chemical_potentials_from_elements_at_0_K_eV": {"Te": 0.0, "Cd": -1.03}, "in_equilibrium_with": ["the phases into which the crystal would decompose, in its place", "elemental Te", "solid CdTe from the Materials Project"]}, "opposite_growth": {"chemical_potentials_from_elements_at_0_K_eV": {"Te": -1.03, "Cd": 0.0}, "in_equilibrium_with": ["the phases into which the crystal would decompose, in its place", "elemental Cd", "solid CdTe from the Materials Project"], "adds_to_formation_energy_eV": 2.07}, "unpaired_electrons": {"+2": 0, "+1": 1, "0": 0, "-1": 1}, "capture_of_a_carrier": {"charge_before": 1, "captures": "electron", "zero_phonon_line_eV": 0.79, "relaxation_energy_eV": 0.44, "mean_phonon_energy_meV": 14, "huang_rhys_factor": null, "classical_barrier_to_nonradiative_capture_eV": 0.07, "emission_peak_if_radiative_eV": null, "emission_width_at_300_K_eV": null}}, "ground_state": {"method": "r²SCAN+rVV10", "program": "our DFT code", "energy_above_hull_meV_per_atom": 21, "magnetic_order": "none"}, "notes_on_the_results": {"notes": ["Aligned by the mean electrostatic potential, HSE06's valence-band top lies 0.23 eV below r²SCAN+rVV10's, and its conduction-band bottom 0.21 eV above r²SCAN+rVV10's, whose gap is 0.91 eV with the supercell's settings. These values leave out spin–orbit coupling, which narrows the ground state's gap by 0.18 eV. Unless it is said below, a deep level stays put while those edges move, so its depth changes by that edge's shift.", "At a charge of +2, it has 4 Te at 2.93 to 2.97 Å, where Cd had 4 Te at 2.80 Å. At a charge of +1, with one unpaired electron and 86% of the atoms' spin on two Te, it has 4 Te at 2.92 to 3.33 Å, where Cd had 4 Te at 2.80 Å, and lies 0.6 Å off the site. At a charge of 0, it has 3 Te at 2.90 to 2.99 Å, where Cd had 4 Te at 2.80 Å (of which 1 Te is now 3.66 Å away), and lies 1.1 Å off the site. At a charge of −1, with one unpaired electron and 50% of the atoms' spin on one Te, it has 3 Te at 2.82 to 3.27 Å and 1 Cd at 2.93 Å, where Cd had 4 Te at 2.80 Å (of which 1 Te is now 3.77 Å away), and lies 1.5 Å off the site, and one Te atom has moved 1.1 Å away from the defect's site.", "At a charge of −2 it or the atoms near it can rearrange, but the best such structure that was found misses being stable by 0.03 eV where it comes nearest: it has 2 Te at 2.81 to 3.21 Å and 2 Cd at 2.89 Å, where Cd had 4 Te at 2.80 Å (of which 2 Te are now 3.75 to 3.83 Å away), and lies 1.9 Å off the site, and one Te atom has moved 1.5 Å away from the defect's site.", "These energies put the crystal 21 meV per atom above its competing phases of other formulas, which is within the functional's error, so it is taken as level with them, which narrows the chemical potentials' range or fixes them.", "At a charge of +1 the defect can capture an electron from the conduction-band bottom, which frees 0.79 eV. The atoms then move, by 19.2 amu^½ Å in mass-weighted distance, and give 0.44 eV to phonons, so the emission peaks at 0.35 eV. Of that relaxation, 0.07 eV is the correction for the cell's size, mostly for the ions' polarisation beyond it. The motion and its forces are only those within the cell. By the forces that set off that motion, the phonons' mean energy is 14 meV, and so the Huang–Rhys factor is 32. That makes the band 0.18 eV wide at half its height in the cold, and 0.36 eV at 300 K. The two states' parabolas cross 0.07 eV up, which is the classical barrier to capture without light. Any error in HSE06's gap passes into these energies. Stiff modes rule the phonons' mean energy, and far softer ones the atoms' motion, so that Huang–Rhys factor can't be trusted. By these energies so much of what the capture frees goes to phonons that it would hardly give light, so its peak and width are only for information. In our tests in GaN, this method's emission peaks were 0.15 to 0.9 eV too low.", "That near the valence-band top, and at so high a charge, (+2/+1) may not lie in the gap at all, given the error of the correction for the cell's size.", "At a charge of +3, where it isn't stable, the last carriers may be the band's own, which only so small a cell holds near the defect. The size correction reaches 1.7 eV, so the energy at a charge of +3 is less sure. The level (+2/+1) lies inside r²SCAN's own valence band, and would leave the gap if it moved with that edge to HSE06's. The level (0/−1) lies inside r²SCAN's own conduction band, and would leave the gap if it moved with that edge to HSE06's. The level (0/−1) lies so near the conduction-band bottom that the charge −1 may not be stable. Only the nearest neighbours are listed, so longer bonds may be left out.", "The remaining notes are on the crystal's structure and ground state.", "Another structure of this formula, one from Alexandria in space group Pmn2_1, lies 7 meV per atom below the crystal."]}, "run_times": {"this_property": ["Our DFT code, r²SCAN single point, 2 runs (8 atoms): 12 s (140 k-points) and 21 s (36 k-points) on 4 vCPUs (AMD EPYC).", "Our DFT code, r²SCAN single point with band energies, 4 runs (8 atoms): from 11 s (96 k-points, bands at 4 k-points) to 65 s (96 k-points, bands at 108 k-points) on 4 vCPUs, summing to 2.3 min.", "Our DFT code, HSE06 single point (8 atoms, 72 k-points): 81 s on 16 vCPUs (AMD EPYC).", "Our DFT code, r²SCAN DFPT Γ-point phonons, permittivity and Born charges with their ground state (8 atoms, 96 k-points, 350-point k-mesh for the density and further k-points of its own for the field's response): 9.9 min on 4 vCPUs (Intel Xeon Platinum 8488C).", "pydefect, finite-size charge corrections, 31 runs: 1 to 2 s each on 4 vCPUs (AMD EPYC), summing to 60 s.", "Its runs, timed or not, include those on the perfect crystal, and any on an element, but not those behind its hull of competing phases."]}}